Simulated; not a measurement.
{"material": "amorphous Fe₆₅P₁₉B₁₆", "nominal_atomic_percent": {"B": 16.0, "Fe": 65.0, "P": 19.0}, "how_its_cells_were_made": "The learned potential PET-OMat-S 1.0 cooled 4 melts of about 100 atoms (starting temperature 2200 to 2500 K) at 62 to 68 K/ps, with its pressure corrected to DFT's, to 45% of their starting temperature, and then to 300 K in a few ps. VASP, in r²SCAN at one k-point, with collinear spin from a ferromagnetic start, then relaxed each glass's atoms and volume at 0 K. So fast a quench leaves more disorder than a real glass has, and the composition may really crystallise or unmix.", "cell": "Number 4 of 4. One cell's values scatter about the glass's.", "atoms_in_the_cell": {"B": 16, "Fe": 67, "P": 20}, "structure": {"method": "A learned potential's quench, relaxed in r²SCAN by VASP.", "cubic_cell_side_angstrom": 10.319, "positions_angstrom": {"B": [[7.75, 2.11, 7.75], [0.14, 4.98, 3.89], [6.94, 0.49, 5.07], [2.14, 4.86, 7.2], [1.76, 8.78, 9.26], [9.73, 0.26, 9.96], [4.83, 0.73, 0.99], [7.57, 1.86, 5.97], [3.03, 9.97, 9.0], [8.96, 4.65, 6.37], [5.8, 0.47, 3.71], [0.16, 3.67, 2.68], [2.68, 2.54, 9.68], [1.12, 2.68, 0.06], [3.11, 2.13, 4.24], [1.57, 7.46, 1.68]], "Fe": [[1.59, 6.9, 10.1], [5.15, 4.86, 10.28], [5.49, 7.36, 10.16], [5.84, 9.06, 5.16], [5.04, 6.0, 7.83], [6.06, 3.91, 2.1], [6.87, 0.23, 7.07], [2.41, 8.2, 5.51], [8.92, 6.63, 7.35], [4.71, 2.46, 0.01], [1.31, 5.41, 2.1], [8.88, 8.52, 5.18], [8.79, 4.32, 8.37], [9.11, 2.27, 9.62], [3.28, 8.58, 0.49], [4.51, 1.77, 2.71], [5.05, 10.12, 9.5], [9.49, 2.7, 6.7], [9.0, 0.88, 5.01], [2.4, 0.68, 5.57], [8.52, 3.13, 1.9], [8.94, 5.4, 2.5], [7.55, 9.76, 3.36], [8.6, 5.97, 4.86], [3.36, 5.75, 5.78], [0.88, 9.33, 0.89], [9.07, 3.5, 4.4], [10.23, 4.25, 0.51], [5.1, 9.4, 2.14], [2.05, 2.81, 2.05], [6.43, 3.65, 8.53], [2.88, 3.15, 6.12], [9.49, 0.48, 7.64], [2.88, 0.7, 0.58], [0.51, 7.09, 3.65], [0.17, 1.42, 1.36], [0.18, 9.94, 3.4], [2.55, 4.39, 0.22], [7.14, 3.82, 6.1], [7.64, 5.34, 0.41], [4.81, 7.37, 3.66], [9.8, 7.05, 0.96], [5.98, 5.97, 5.38], [10.07, 8.69, 9.05], [7.76, 0.09, 9.28], [7.02, 2.16, 3.84], [1.16, 0.9, 9.23], [1.65, 9.66, 7.41], [2.52, 8.76, 2.87], [3.53, 8.06, 8.34], [1.13, 3.53, 8.41], [4.26, 9.89, 6.92], [3.56, 6.45, 1.54], [0.57, 4.9, 5.95], [6.14, 8.28, 7.96], [1.36, 6.82, 7.7], [7.28, 7.62, 1.85], [3.32, 1.48, 8.08], [7.99, 7.69, 9.63], [3.92, 10.09, 4.16], [4.73, 3.71, 4.34], [6.75, 1.15, 1.45], [3.62, 3.98, 8.38], [2.21, 4.26, 4.03], [5.01, 1.56, 5.57], [0.8, 2.24, 4.45], [8.81, 9.64, 1.12]], "P": [[2.7, 6.57, 3.72], [7.12, 7.53, 4.07], [0.28, 9.85, 5.68], [5.79, 6.08, 1.83], [0.23, 7.23, 5.85], [7.06, 4.48, 3.9], [7.02, 5.91, 8.59], [10.01, 6.08, 9.24], [3.88, 4.06, 2.04], [4.99, 4.14, 6.61], [6.68, 9.23, 0.51], [4.55, 7.6, 6.34], [2.1, 0.7, 2.85], [8.84, 1.15, 2.81], [9.19, 8.2, 2.79], [8.32, 8.82, 7.47], [1.13, 1.76, 7.03], [3.5, 6.12, 9.41], [5.55, 1.58, 8.2], [7.0, 3.08, 0.26]]}}, "density": {"method": "The volume that VASP's r²SCAN gave after the learned potential's quench.", "known_error": "Against 31 measured amorphous metals it was 3% high on average, and its root-mean-square error in a change was 9%.", "g_per_cm3": 6.85}}